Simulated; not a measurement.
{"formula": "CaB4O7", "space_group": "Pmn2_1", "property": "surface energy and band edges", "of": {"face": "(1 0 0)", "terminations": ["CaO, with B at 1.28 Å beneath it as cut", "B, with 2 O at 0.16 Å beneath it as cut"]}, "method": {"name": "r²SCAN on a slab, with HSE06 for the band edges that are marked so", "program": "dft", "known_error": "In our tests on ten faces, ionisation energies were on average 0.4 eV off in HSE06 and 0.8 in r²SCAN, and up to 1.1 and 1.7 too low (MgO), and seven faces' affinities 0.3 and 0.4 eV off on average, and up to 0.9 and 1.2; the surface energy is untested."}, "notes": ["The cut parts groups that share a corner in the crystal, and leaves the bridging O on only one of them. Such a face may bond again in a way that wasn't found, and lie much lower.", "The band edges are the crystal's own, and leave out the face's states in the gap, which either side may hold.", "The slab's two sides differ, so its energy and stress are their means, and any pair of numbers is in the order of the terminations.", "The slab is bare and stoichiometric. A learned potential (PET-OMat) chose its cut and starting positions, from which r²SCAN relaxed it, with its middle held. A reconstruction may have been missed.", "The remaining notes are on the crystal's structure and ground state.", "A real form can lie above another if it is made at high pressure or temperature. DFT can also misrank two forms, as r²SCAN puts rutile above anatase, and hcp Co above bcc.", "The gap in r²SCAN is typically 20 to 30% too narrow, by our tests."], "caution": "Some of these results are doubtful; see the notes after them.", "structure": {"cell": {"a": 10.583, "b": 4.367, "c": 4.192}, "sites": [["Ca", "2a", 0, 0.1955, 0], ["B", "4b", 0.1206, 0.6731, 0.4933], ["B", "4b", 0.2493, 0.8218, 0.0164], ["O", "2a", 0, 0.7831, 0.6033], ["O", "4b", 0.1336, 0.7229, 0.1529], ["O", "4b", 0.1378, 0.3522, 0.5704], ["O", "4b", 0.2251, 0.8629, 0.6571]], "relaxed_in": "r²SCAN", "starting_structure": "a calculated one from the Materials Project", "slab": {"atoms": 48, "thickness_A": 21.2, "surface_cell": {"a": 4.19, "b": 4.37, "gamma": 90.0}}}, "values": {"mean_surface_energy_J_per_m2": 1.34, "ionisation_energy_eV": [5.65, 8.2], "electron_affinity_eV": [-1.46, 1.09], "ionisation_energy_hse06_eV": [6.44, 9.08], "electron_affinity_hse06_eV": [-2.15, 0.5], "filled_surface_states_above_valence_top_eV": 0.49, "empty_surface_states_below_conduction_bottom_eV": 2.17, "mean_tensile_surface_stress_averaged_over_directions_N_per_m": -0.3, "outer_atoms_move_out_from_slab_middle_A": [{"Ca": -0.27, "O": 0.08}, {"B": -0.34}]}, "ground_state": {"method": "r²SCAN", "program": "dft", "energy_above_hull_meV_per_atom": 6, "magnetic_order": "none"}, "notes_on_the_results": {"notes": ["The lowest of the face's empty states lies only 0.71 eV under the lower of the two vacuum levels. If it's on that side, it may reach well outside the face.", "The face's states suggest that broken B–O bonds are left dangling, and a face that rebonds can have a far lower energy and other band edges.", "The gap is wider than any in our tests, so the band edges may be off by more than in those.", "The cut breaks 21.9 Ca–O (2.42 to 2.88 Å) and 5.5 B–O (1.44 Å) bonds per nm², besides 10.9 Ca–O (2.99 to 3.14 Å) contacts, for the two new faces together.", "Another cut of this face gives 1.43 J/m².", "The remaining notes are on the crystal's structure and ground state.", "The crystal lies 6 meV per atom above another structure of this formula, one from the Materials Project in space group P2_1/c."]}, "run_times": {"this_property": ["The learned potential PET-OMat, first guess at the structure, which DFT may not use (24 atoms): 9 s on 4 vCPUs (AMD EPYC).", "The learned potential PET-OMat, screening and relaxations of candidate slabs, 4 runs: from 2.0 min (at most 128 atoms, 1 face) to 16 min (at most 128 atoms, 13 faces) on 16 vCPUs (AMD EPYC), summing to 29 min.", "r²SCAN relaxation in a fixed cell, 8 runs (cell with vacuum): from 11 s (24 atoms, 16 k-points, 5 steps) to 54 s (120 atoms, 8 k-points, 7 steps) on 16 vCPUs (AMD EPYC), summing to 4.2 min.", "r²SCAN single point, 9 runs (cell with vacuum): from 16 s (72 atoms, 10 k-points) to 35 s (96 atoms, 15 k-points) on 16 vCPUs (AMD EPYC), summing to 3.5 min.", "r²SCAN single point, 8 runs: from 11 s (24 atoms, 60 k-points) to 35 s (72 atoms, 6 k-points, cell with vacuum) on 4 vCPUs (AMD EPYC), summing to 2.5 min.", "r²SCAN single point with band energies, 4 runs (cell with vacuum): from 43 s (48 atoms, 25 k-points, bands at 56 k-points) to 1.9 min (96 atoms, 15 k-points, bands at 35 k-points) on 16 vCPUs (AMD EPYC), summing to 5.9 min.", "r²SCAN single point with band energies, 2 runs (24 atoms, 36 k-points, bands at 1 k-point): 11 to 16 s each on 4 vCPUs (AMD EPYC).", "HSE06 single point with band energies (24 atoms, 36 k-points, bands at 2 k-points): 24 s on 16 vCPUs (AMD EPYC).", "HSE06 single point, 4 runs (cell with vacuum): from 17 s (24 atoms, 9 k-points) to 68 s (72 atoms, 6 k-points) on 16 vCPUs (AMD EPYC), summing to 3.2 min.", "Together these used 12 vCPU-hours.", "These runs were for 4 cuts of its faces together."]}}